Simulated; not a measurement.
{"formula": "C8H4N2S2", "space_group": "P2_1/c", "property": "Bader charges", "method": {"name": "r²SCAN+rVV10, with Bader's analysis of the density", "program": "our DFT code", "known_error": "In our tests on over 100 crystals, our DFT code's and VASP's mean charges of an element differed by 0.01 e in the median, and by about 0.3 e at most, in perchlorates, where our DFT code's match a calculation with all the electrons."}, "notes": ["Sites are numbered by element in the order of the structure's list, and are given only where an element's atoms differ by 0.05 e or more.", "A Bader charge is not an oxidation state: in a salt it's usually smaller, and in an alloy it also counts how the atoms share the space.", "Our own script averages the atoms' charges, and gives any maximum of the density on a bond between two like atoms of a non-metal or metalloid to those atoms.", "The remaining notes are on the crystal's structure and ground state.", "In a crystal of molecules, the gap in r²SCAN+rVV10 was typically 35 to 45% narrower than by G₀W₀ in our tests."], "values": {"mean_charges_e": {"C": 0.2, "H": 0.12, "N": -1.28, "S": 0.23}, "charges_of_unlike_sites_e": {"C1": 0.48, "C2": -0.22, "C3": 0.02, "C4": 0.53, "H1": 0.16, "H2": 0.08}, "mean_basin_volumes_Å3": {"C": 9.6, "H": 6.0, "N": 16.2, "S": 24.2}}, "structure": {"cell": {"a": 3.816, "b": 15.897, "c": 6.937, "beta": 120.06}, "sites": [["C", "4e", 0.0167, 0.0844, 0.0567], ["C", "4e", 0.2971, 0.5527, 0.6504], ["C", "4e", 0.3188, 0.0312, 0.2095], ["C", "4e", 0.3175, 0.7023, 0.5823], ["H", "4e", 0.4062, 0.7323, 0.0991], ["H", "4e", 0.4404, 0.556, 0.1345], ["N", "4e", 0.0077, 0.6694, 0.4116], ["S", "4e", 0.384, 0.1346, 0.6989]], "relaxed_in": "r²SCAN+rVV10", "starting_structure": "a measured one from the Crystallography Open Database"}, "ground_state": {"method": "r²SCAN+rVV10", "program": "our DFT code", "energy_above_hull_meV_per_atom": 226, "magnetic_order": "none"}, "run_times": {"this_property": ["Our DFT code, r²SCAN+rVV10 single point with Bader charges (32 atoms, 108 k-points): 16 s on 16 vCPUs (AMD EPYC)."]}}